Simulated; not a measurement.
{"formula": "La8NTe3S3", "space_group": "R-3m", "property": "band gap", "method": {"name": "HSE06, without phonons or spin–orbit coupling", "program": "dft", "known_error": "In our tests HSE06 left no gap in two magnets that are measured to have one of about 1 eV or more."}, "notes": ["The calculation keeps the crystal's symmetry, so it could miss a gap that needs orbitals or charges to order, or atoms to pair."], "caution": "The crystal's structure or ground state is in some doubt; see the notes after the results.", "structure": {"cell": {"a": 8.444, "c": 21.967}, "sites": [["La", "6c", 0, 0, 0.2633], ["La", "18h", 0.1509, 0.8491, 0.0652], ["N", "3a", 0, 0, 0], ["Te", "9d", 0.5, 0, 0.5], ["S", "9e", 0.5, 0, 0]], "relaxed_in": "r²SCAN+rVV10", "starting_structure": "a calculated one from the Alexandria database"}, "values": {"band_gap_eV": 0.0}, "ground_state": {"method": "r²SCAN+rVV10", "program": "dft", "energy_above_hull_meV_per_atom": 78, "band_gap_eV": 0.0, "band_gap_with_spin_orbit_eV": 0.0, "magnetic_order": "ferromagnetic", "kind_of_order_is_decided_in_this_method": false}, "notes_on_the_results": {"notes": ["Neither spin has a gap at the Fermi level in HSE06.", "The remaining notes are on the crystal's structure and ground state.", "The magnetic order is undecided, since a rougher run with opposed spins, which are slight within the atomic spheres, ended near or below parallel spins and wasn't followed up. DFT often gives a metal weak moments that the real one lacks, so this one's may not be real."]}, "run_times": {"this_property": ["HSE06 single point with band energies (15 atoms, 50 k-points, bands at 7 k-points, spin-polarised): 76 s on 16 vCPUs (AMD EPYC)."]}}